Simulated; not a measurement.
{"formula": "C20H44Li2N4", "space_group": "P-1", "property": "point defect", "of": {"defect": "H vacancy", "site": ["H", "2i", 0.4605, 0.1249, 0.077]}, "method": {"name": "r²SCAN+rVV10 supercell at one k-point, searched from several starting structures in PBEsol, corrected for its size, and set against HSE06's band edges", "program": "VASP 6.6.1, with our DFT code for the band edges and the permittivity, our DFT code for the search for higher spins, and pydefect 0.10.1 for the correction"}, "notes": ["Charges from +3 to −1 were calculated, in a supercell of 140 atoms whose images lie 9.5 Å apart. There, at one mean-value k-point, away from Γ, VASP relaxed ten defect structures with PBEsol, and then, with r²SCAN+rVV10, the best at each charge that the defect held. A relaxation stops, often at its first step in the second functional, once it is predicted to gain under 4 meV more in the first or 8 meV in the second, and that gain is counted. One that runs out of steps may have up to 50 meV left. The size correction (after Kumagai and Oba) uses a static permittivity of 2.8 to 3.0 by axis. Of the 22 sites that H has, only three were calculated.", "The remaining notes are on the crystal's structure and ground state.", "The gap in r²SCAN+rVV10 is typically 20 to 30% too narrow, by our tests."], "caution": "Some of these results are doubtful; see the notes after them.", "structure": {"cell": {"a": 7.674, "b": 8.805, "c": 9.04, "alpha": 108.26, "beta": 111.68, "gamma": 91.66}, "sites": [["Li", "2i", 0.0519, 0.3752, 0.0087], ["C", "2i", 0.0004, 0.4388, 0.6948], ["C", "2i", 0.043, 0.2803, 0.5921], ["C", "2i", 0.0923, 0.0109, 0.9886], ["C", "2i", 0.1399, 0.8369, 0.5296], ["C", "2i", 0.1853, 0.5558, 0.8068], ["C", "2i", 0.2572, 0.2382, 0.2498], ["C", "2i", 0.2627, 0.8544, 0.4348], ["C", "2i", 0.2862, 0.6871, 0.3296], ["C", "2i", 0.3513, 0.191, 0.0186], ["C", "2i", 0.4223, 0.709, 0.2486], ["N", "2i", 0.1058, 0.5856, 0.2078], ["N", "2i", 0.1878, 0.1803, 0.0639], ["H", "2i", 0.0647, 0.9706, 0.8536], ["H", "2i", 0.0854, 0.5089, 0.4011], ["H", "2i", 0.1257, 0.3059, 0.5241], ["H", "2i", 0.1324, 0.2267, 0.6822], ["H", "2i", 0.1105, 0.9549, 0.5938], ["H", "2i", 0.1389, 0.2401, 0.2889], ["H", "2i", 0.1625, 0.6755, 0.8745], ["H", "2i", 0.1884, 0.9346, 0.0448], ["H", "2i", 0.1958, 0.9189, 0.3473], ["H", "2i", 0.2186, 0.7887, 0.6291], ["H", "2i", 0.2614, 0.5736, 0.7309], ["H", "2i", 0.2784, 0.5091, 0.9014], ["H", "2i", 0.3062, 0.1407, 0.8811], ["H", "2i", 0.3332, 0.362, 0.3018], ["H", "2i", 0.3532, 0.1608, 0.3032], ["H", "2i", 0.359, 0.6293, 0.425], ["H", "2i", 0.3651, 0.7728, 0.1592], ["H", "2i", 0.4018, 0.9268, 0.5244], ["H", "2i", 0.4165, 0.3176, 0.0637], ["H", "2i", 0.4494, 0.5925, 0.1792], ["H", "2i", 0.4605, 0.1249, 0.077], ["H", "2i", 0.4412, 0.2201, 0.6548]], "relaxed_in": "r²SCAN+rVV10", "starting_structure": "a measured one from the Crystallography Open Database"}, "values": {"host_band_gap_eV": 4.34, "stable_charges": [0, -1], "further_charges_may_be_stable": true, "transition_levels": [{"charges": "0/-1", "above_valence_band_eV": 2.52, "below_conduction_band_eV": 1.82}], "formation_energy_with_fermi_level_at_valence_band_top_eV": {"0": 1.54, "-1": 4.06}, "formation_energy_with_fermi_level_in_mid_gap_eV": 1.54, "growth_for_these_energies": {"chemical_potentials_from_elements_at_0_K_eV": {"H": -0.32}, "in_equilibrium_with": ["the phases into which the crystal would decompose, in its place", "elemental C", "solid CH₄ from the Materials Project", "solid NH₃ from the Materials Project"]}, "unpaired_electrons": {"0": 1, "-1": 0}, "capture_of_a_carrier": {"charge_before": -1, "captures": "hole", "zero_phonon_line_eV": 2.51, "relaxation_energy_eV": 0.79, "mean_phonon_energy_meV": 110, "huang_rhys_factor": 7.2, "classical_barrier_to_nonradiative_capture_eV": 0.95, "emission_peak_if_radiative_eV": 1.73, "emission_width_at_300_K_eV": 0.7}}, "ground_state": {"method": "r²SCAN+rVV10", "program": "our DFT code", "energy_above_hull_meV_per_atom": 102, "magnetic_order": "none"}, "notes_on_the_results": {"notes": ["Aligned by the mean electrostatic potential, HSE06's valence-band top lies 0.54 eV below r²SCAN+rVV10's, and its conduction-band bottom 0.40 eV above r²SCAN+rVV10's, whose gap is 3.40 eV with the supercell's settings. Unless it is said below, a deep level stays put while those edges move, so its depth changes by that edge's shift.", "It isn't known whether the defect can turn positive.", "At a charge of 0, with one unpaired electron and 68% of the atoms' spin on one C, its nearest C (at first 1.10 Å away) moves about 0.3 Å outwards. At a charge of −1, its nearest C (at first 1.10 Å away) moves about 0.1 Å outwards.", "At a charge of +1 it or the atoms near it can rearrange, but the best such structure that was found seems to miss being stable by 0.23 eV (which isn't settled) where it comes nearest: its nearest C (at first 1.10 Å away) moves about 0.6 Å outwards.", "By these energies the crystal can't form from H₂ and N₂ at 1000 K and 1 bar (−0.71 eV for H and −1.03 eV for N), so, of the growths that its competing phases allow, the one that needs the least of those gases is taken, whether or not it is the best. These energies put the crystal 102 meV per atom above its competing phases of other formulas, so it is taken as level with them, which narrows the chemical potentials' range or fixes them.", "Where a closed shell's last filled and first empty orbitals lay close in energy and were at least partly localised, our DFT code relaxed it in r²SCAN+rVV10 both without spin and as a triplet. For the charge of +1, where they lay 0.22 eV apart, the triplet puts a hole into the valence band, and so isn't counted as a state of the defect; its total energy is 0.06 eV lower than the closed shell's. With the true, wider gap the defect might hold such a triplet, so the spin at +1 is unsure in r²SCAN+rVV10. No state with opposed spins and no net moment was sought.", "At a charge of −1 the defect can capture a hole from the valence-band top, which frees 2.51 eV. The atoms then move, by 1.5 amu^½ Å in mass-weighted distance, and give 0.79 eV to phonons, so the emission peaks at 1.73 eV. Of that relaxation, 0.08 eV is the correction for the cell's size, mostly for the ions' polarisation beyond it. The motion and its forces are only those within the cell. By the forces that set off that motion, the phonons' mean energy is 110 meV, and so the Huang–Rhys factor is 7.2. That makes the band 0.69 eV wide at half its height in the cold, and 0.70 eV at 300 K. The two states' parabolas cross 0.95 eV up, which is the classical barrier to capture without light. Any error in HSE06's gap passes into these energies. Stiff modes rule the phonons' mean energy, so the Huang–Rhys factor is a lower bound. The hole is taken from its band's edge, though by this method it first traps itself in this crystal, by 0.21 eV, which would lower the zero-phonon line by as much. In our tests in GaN, this method's emission peaks were 0.15 to 0.9 eV too low.", "It didn't settle on every site, so a lower one may have been missed.", "This method gives each carrier all of its band edge's move from r²SCAN to HSE06, or none of it, though a carrier may really take a part. Carriers that several atoms near the defect share are given none, which may leave the calculated state too low at a charge of +1. So the energy at a charge of +1 turns on that, and isn't settled.", "These numbers aren't settled, and are only for information. With the Fermi level at the valence-band top, the formation energy came out at 1.77 eV at a charge of +1.", "With the Fermi level less than 0.28 eV below the conduction-band bottom its energy is below zero, so it would form until it had pushed the Fermi level back. No growth is in equilibrium with so unstable a crystal. Its own atoms' chemical potentials are on average 0.10 eV higher than those that are used, and one element's may be many times that, which would shift the formation energies, but not the levels.", "HSE06 often makes so wide a gap too narrow, by a few tenths of an eV or, in the widest, by over 2 eV, so levels may lie further from one edge or both than is given, and one just inside the true gap may be missed. The edges' error also passes into the formation energies of charged states, and of those with a shallow or localised carrier.", "The remaining notes are on the crystal's structure and ground state.", "Its volume ends 6% smaller than in the measured structure from which it began. The calculation leaves out thermal and zero-point expansion."], "on_the_method": {"known_error": "This sort of defect wasn't checked systematically, but donors' levels deeper than 0.1 eV were 0.4 eV from measured ones on average, and anion vacancies' 0.6 eV; formation energies were 0.5 eV off for Schottky and Frenkel pairs, nearly all in halides, and a like calculation of neutral oxygen vacancies was 0.8 eV off."}}, "run_times": {"this_property": ["Our DFT code, r²SCAN single point, 2 runs (70 atoms): 7 s (3×3×3 k-mesh) and 21 s (80 k-points) on 16 vCPUs (AMD EPYC).", "Our DFT code, r²SCAN single point with band energies, 3 runs (70 atoms, 3×3×3 k-mesh): from 16 s (bands at 59 k-points) to 35 s (bands at 107 k-points) on 16 vCPUs (AMD EPYC), summing to 73 s.", "Our DFT code, HSE06 single point with band energies (70 atoms, 12 k-points, bands at 3 k-points): 2.4 min on 16 vCPUs (AMD EPYC).", "Our DFT code, r²SCAN single point with band energies (70 atoms, 36 k-points, bands at 4 k-points): 6 s on 16 vCPUs (AMD EPYC).", "Our DFT code, r²SCAN DFPT Γ-point phonons, permittivity and Born charges with their ground state (70 atoms, 3×3×3 k-mesh, further k-points of its own for the field's response): 1.7 min on 16 vCPUs (AMD EPYC).", "pydefect, finite-size charge corrections, 9 runs: 2 to 6 s each on 4 vCPUs, summing to 24 s.", "Our DFT code, r²SCAN+rVV10 relaxation of a supercell's atoms, to compare its spins, 2 runs (139 atoms, 1 k-point): 2.5 min (3 steps) and 11 min (spin-polarised, 14 steps) on 4 vCPUs (Intel Xeon).", "Its runs, timed or not, include those on the perfect crystal, and any on an element, but not those behind its hull of competing phases."]}}